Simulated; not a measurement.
{"material": "amorphous Ge₂₇Ga₁₅Si₇Se₅₁", "family": "chalcogenide glasses", "design": {"Ge": 27, "As": 0, "Sb": 0, "Si": 7, "Ga": 15, "chalcogens": {"Se": 100}}, "nominal_atomic_percent": {"Ge": 27, "Ga": 15, "Si": 7, "Se": 51.0}, "method": "A learned potential (a NEP fitted to r²SCAN-D3) cooled 16 melts of about 400 atoms from 1400 K at 0.5 K/ps in LAMMPS. The melts were cooled under 0.1 GPa, which was then released. The densities and neighbours are the potential's, at 300 K, over the 16 that stayed amorphous. The mean coordination counts an atom's neighbours, which lie within 1.18 times the sum of the covalent radii. The neighbours are counted in the same way. The rest are means over small cells, which the potential quenched faster. r²SCAN-D3 in the DFT code relaxed the atoms without spin, in a cell whose volume the potential had set, and HSE06 was run on the result. A gap lies between a cell's highest filled and lowest empty levels at Γ. The gap without tail states leaves about four orbitals per hundred atoms out of each band. The formation energy is from the elements' crystals, with no correction. The quench is many orders of magnitude faster than any real melt's, and the glass has no hydrogen or pores, so a deposited film may be denser or lighter. This composition may crystallise or unmix when it is really melted. In tests r²SCAN-D3 lowered the potential's resting cells by 20 to 75 meV/atom, so the potential's structures are approximate.", "check_against_measurements": {"summary": "This method's density was compared with 44 bulk chalcogenide glasses. It was 5% low on average and 12% low at worst, and a change between any two was off by 4.4% (root mean square). Between like glasses of one series it did no better than keeping the volume of an atom constant. The error follows the composition, for a reason that is unchecked. Ge–As–Se glasses with at most 25% Ge and at least 60% Se were 6 to 10% too light and GeS₂ 12%, while selenides with 33 to 40% Ge were within 2%, glasses with Ga within about 3%, and tellurides 0 to 5% too light. The number density is the same quantity over the known mean mass, so it has the same errors. No deposited film was compared, and nor was any gap, formation energy or coordination number.", "properties": {"density": {"bar": "met", "least_change_taken_as_resolved": "13%"}, "number density": {"bar": "met", "least_change_taken_as_resolved": "13%"}}}, "density_g_per_cm3": {"mean": 4.479, "standard_error": 0.006}, "atoms_per_nm3": {"mean": 37.303, "standard_error": 0.046}, "mean_coordination": {"mean": 3.161, "standard_error": 0.005}, "formation_energy_ev_per_atom": {"mean": -0.281, "standard_error": 0.002}, "r2scan_gap_ev": {"mean": 0.879, "standard_error": 0.045}, "r2scan_gap_without_tail_states_ev": {"mean": 1.721, "standard_error": 0.037}, "hse06_gap_ev": {"mean": 1.201, "standard_error": 0.053}, "hse06_gap_without_tail_states_ev": {"mean": 2.132, "standard_error": 0.043}, "each_glass_density_g_per_cm3": [4.451, 4.478, 4.469, 4.485, 4.499, 4.477, 4.505, 4.497, 4.483, 4.476, 4.485, 4.464, 4.532, 4.44, 4.464, 4.46], "neighbours": {"Ga": {"Ga": {"number": 0.015, "distance_angstrom": 2.434}, "Ge": {"number": 0.439, "distance_angstrom": 2.49}, "Si": {"number": 0.041, "distance_angstrom": 2.402}, "Se": {"number": 3.501, "distance_angstrom": 2.468}}, "Ge": {"Ga": {"number": 0.244, "distance_angstrom": 2.49}, "Ge": {"number": 1.388, "distance_angstrom": 2.535}, "Si": {"number": 0.074, "distance_angstrom": 2.44}, "Se": {"number": 1.942, "distance_angstrom": 2.52}}, "Si": {"Ga": {"number": 0.087, "distance_angstrom": 2.402}, "Ge": {"number": 0.286, "distance_angstrom": 2.44}, "Si": {"number": 0.085, "distance_angstrom": 2.37}, "Se": {"number": 3.542, "distance_angstrom": 2.299}}, "Se": {"Ga": {"number": 1.03, "distance_angstrom": 2.468}, "Ge": {"number": 1.028, "distance_angstrom": 2.52}, "Si": {"number": 0.486, "distance_angstrom": 2.299}}}, "small_cells": {"asked": 6, "relaxed": 6, "with_hse06": 6, "whose_relaxation_ended_early": 0, "with_crystalline_order": 0}, "run_times": ["a learned potential's quench at 0.5 K/ps in LAMMPS, 4 melts to a run, 4 runs (400 atoms): 4,908 to 6,961 s each on 4 vCPUs (AMD EPYC, Intel Xeon).", "a learned potential's quench of 6 small cells in LAMMPS (81 atoms): 269 s on 4 vCPUs (AMD EPYC).", "r²SCAN-D3 relaxation, 6 runs (78 to 82 atoms): 155 to 306 s each on 16 vCPUs (AMD EPYC, Intel Xeon).", "r²SCAN-D3 single point, 6 runs (78 to 82 atoms): 9 to 32 s each on 16 vCPUs (AMD EPYC, Intel Xeon).", "HSE06 single point, 6 runs (78 to 82 atoms): 24 to 44 s each on 16 vCPUs (AMD EPYC)."]}